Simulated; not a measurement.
{"formula": "PbTiO3", "space_group": "P4mm", "property": "a dopant's or impurity's charge states, levels and formation energy", "of": {"defect": "Er on Pb's site"}, "series": ["Guests on Pb's site in PbTiO3 (P4mm)", "Er on Pb's site in different crystals"], "results": {"r²SCAN": {"method": {"name": "r²SCAN supercell at one k-point, searched from several starting structures in PBEsol, corrected for its size, and set against HSE06's band edges, with the energies of the states that are stable or nearly so from a larger supercell of 115 atoms, with the 4f electrons of Er held in the core, as many as Er³⁺ has", "program": "VASP 6.6.1 for the supercells and the alignment of the band edges, and our DFT code for the host's permittivities, gap in HSE06 and competing phases, with our own scripts for the search, the relaxations and the size correction", "known_error": "As it's run here, 16 levels of single donors were 0.12 eV from measured ones on average, or 39% of their mean depth. It gave no value for 4 more, which may be the harder ones. The tests of the method as it's run here weren't blind: the calculation, and our rules for which values count, were refined after results on those cases had been seen, though nothing was fitted to them. With earlier builds and no larger supercell, a blind test missed our pass mark on 20 donors, whose depths were 0.15 eV from measured ones on average (75% of the mean depth). Any level at which the 4f shell of Er gains or loses an electron is missing, and so is any charge that needs one. Formation energies were checked only for 8 interstitial 3d metals in Si, and were 0.43 eV (16%) from measured ones on average, and mostly too low.", "formation_energies": "They are VASP's, all raised by 0.22 eV, which is our DFT code's difference from it on single points at a charge of +1, each with its own elements. That is because VASP's PAW files here are lighter."}, "values": {"host_band_gap_in_HSE06_eV": 3.06, "stable_charges": [1, 0], "further_charges_may_be_stable": true, "transition_levels": [{"charges": "+1/0", "rests_on": "the carrier's orbital in the distorted cell without it, which avoids self-interaction", "above_valence_band_eV": 2.96, "below_conduction_band_eV": 0.09}], "formation_energy_with_fermi_level_at_valence_band_top_eV": {"+1": -1.64, "0": 1.33}, "formation_energy_with_fermi_level_in_mid_gap_eV": -0.11, "growth_for_these_energies": {"favours_the_defect": "most", "chemical_potentials_from_elements_at_0_K_eV": {"Er": -5.83, "Pb": 0.0}, "in_equilibrium_with": ["elemental Pb", "solid PbTi₃O₇ from the Materials Project", "solid Er₂Ti₂O₇ from the Materials Project"]}, "unpaired_electrons_outside_4f_shells": {"+1": 0, "0": 1}}, "bader_charges": {"method": "Bader's partition of r²SCAN's density in our DFT code, on VASP's structures and spins, in units of e. They are usually much smaller than formal charges.", "by_the_cell's_charge": {"+1": {"guest": 2.26, "atom_that_it_replaces": 1.43, "nearest_neighbours": [{"element": "O", "count": 8, "mean_charge": -1.25, "in_the_perfect_crystal": -1.22}]}}}, "second_code": {"method": "Our DFT code repeated the stable states in r²SCAN as single points on VASP's structures and spins, with its own PAW files and its own energies of the elements. It then searched each for a lower electronic state, with the spin free and the atoms held. The structures, the band edges, any change in a larger supercell and any hydrogen-like estimate are taken from the first calculation, so those aren't checked. For a localised carrier only the closed shell at its structure was repeated, since its energy is taken from that.", "levels_above_valence_band": {"(+1/0)": {"VASP_eV": 2.96, "dft_eV": 3.0, "difference_as_percent_of_the_gap": 1.3}}, "formation_energy_from_the_elements_in_mid_gap": {"VASP_eV": -6.16, "dft_eV": -5.94, "difference_as_percent": 3.5}, "search_by_charge": {"+1": "It found no state more than 0.05 eV lower."}}}, "HSE06": {"method": {"name": "HSE06 supercell at one k-point, with the atoms relaxed from where r²SCAN left them after a search in PBEsol, and corrected for its size, with r²SCAN's changes of energy in a larger supercell of 115 atoms, with the 4f electrons of Er held in the core, as many as Er³⁺ has", "program": "Our DFT code, after the semilocal runs in VASP 6.6.1, with our own scripts for the search, the relaxations and the size correction", "known_error": "As it's run here, 19 levels of single donors were 0.10 eV from measured ones on average, or 32% of their mean depth. It gave no value for 1 more, which may be the harder ones. The tests of the method as it's run here weren't blind: the calculation, and our rules for which values count, were refined after results on those cases had been seen, though nothing was fitted to them. With an earlier build of VASP, no larger supercell and the atoms held, a blind test missed our pass mark on 20 donors, whose depths were 0.13 eV from measured ones on average (59% of the mean depth). Any level at which the 4f shell of Er gains or loses an electron is missing, and so is any charge that needs one."}, "values": {"host_band_gap_eV": 3.12, "stable_charges": [1, 0], "further_charges_may_be_stable": true, "transition_levels": [{"charges": "+1/0", "above_valence_band_eV": 2.85, "below_conduction_band_eV": 0.26}], "capture_of_a_carrier": {"charge_before": 0, "captures": "hole", "zero_phonon_line_eV": 2.85, "relaxation_energy_eV": 0.85, "mean_phonon_energy_meV": 79, "huang_rhys_factor": 10.8, "classical_barrier_to_nonradiative_capture_eV": 1.18, "emission_peak_if_radiative_eV": 2.0, "emission_width_at_300_K_eV": 0.64}}}, "DD-RSH-CAM": {"method": {"name": "DD-RSH-CAM supercell at one k-point, with the atoms relaxed from where r²SCAN left them after a search in PBEsol, and corrected for its size, with r²SCAN's changes of energy in a larger supercell of 115 atoms, with the 4f electrons of Er held in the core, as many as Er³⁺ has", "program": "Our DFT code, after the semilocal runs in VASP 6.6.1, with our own scripts for the search, the relaxations and the size correction", "known_error": "As it's run here, 20 levels of single donors were 0.15 eV from measured ones on average, or 50% of their mean depth, and mostly too deep. The tests of the method as it's run here weren't blind: the calculation, and our rules for which values count, were refined after results on those cases had been seen, though nothing was fitted to them. With an earlier build of VASP, no larger supercell and the atoms held, a blind test missed our pass mark on 17 donors, whose depths were 0.19 eV from measured ones on average (79% of the mean depth). Any level at which the 4f shell of Er gains or loses an electron is missing, and so is any charge that needs one."}, "values": {"host_band_gap_eV": 3.86, "stable_charges": [1, 0], "further_charges_may_be_stable": true, "transition_levels": [{"charges": "+1/0", "above_valence_band_eV": 2.91, "below_conduction_band_eV": 0.95}], "capture_of_a_carrier": {"charge_before": 0, "captures": "hole", "zero_phonon_line_eV": 2.91, "relaxation_energy_eV": 1.06, "mean_phonon_energy_meV": 78, "huang_rhys_factor": 13.7, "classical_barrier_to_nonradiative_capture_eV": 0.8, "emission_peak_if_radiative_eV": 1.85, "emission_width_at_300_K_eV": 0.71}}}}, "agreement": "The functionals r²SCAN, HSE06 and DD-RSH-CAM agree that this defect can turn positive (a donor level), and that it is stable at a charge of +1 and 0. A level counts here however deep it is, and needn't dope the crystal. Further charges may be stable in each. The one level that can be compared is (+1/0): r²SCAN, HSE06 and DD-RSH-CAM put it 97%, 91% and 75% of the way up their gaps, and differ by 22% of the gap. These results aren't independent: the hybrids start from r²SCAN's structures and spins, or from each other's, and try no other charge, and r²SCAN takes HSE06's band edges.", "formation_energy_from_the_elements_in_mid_gap": {"about": "The guest comes from its element at 0 K, and any atom that it replaces returns to its own, so no compound limits their chemical potentials. The Fermi level is in the middle of HSE06's gap, and each method has its own lowest charge there. The elements have r²SCAN's structures and magnetic orders in each method, but for weak moments and moves worth under 0.05 eV, and any change that r²SCAN found in a larger supercell is added in each. Unless it's noted otherwise, the r²SCAN and rev-vdW-DF2 values are VASP's, shifted by our DFT code's difference from it on single points in r²SCAN. The HSE06 value comes from the same code and supercells as its levels, with no dispersion forces. The rev-vdW-DF2 value comes from single points in VASP on r²SCAN's structures and spins, at each charge within 0.5 eV of the lowest in r²SCAN. HSE06's and rev-vdW-DF2's formation energies haven't been checked against measurements. The shift of VASP's values is 0.22 eV upwards. The 4f electrons of Er are held in the core, in the metal too, which may move all these values alike by some tenths of an eV.", "r²SCAN": {"program": "VASP, shifted towards our DFT code", "charge": 1, "energy_eV": -5.94}, "HSE06": {"program": "our DFT code", "charge": 1, "energy_eV": -6.11, "by_charge_with_fermi_level_at_valence_band_top_eV": {"+1": -7.67, "0": -4.81}}, "rev-vdW-DF2": {"program": "VASP, shifted towards our DFT code", "charge": 1, "energy_eV": -5.53}, "agreement": {"on_the_sign": "they agree", "spread_eV": 0.58, "spread_as_percent_of_the_mean_size": 10}}, "explaining_quantities": {"about": "These are for the first supercell, and the charges that came out stable, except those whose energy is only an estimate. Each functional relaxes from the last one's structure, and stops once it's predicted to gain under 8 meV more (16 in r²SCAN, after its first step), so distances may be a few hundredths of an Å off its own minimum, or still the last one's. One k-point can split bonds that should be equal, by as much as 6% for a soft centre in a narrow gap, and so a splitting of that size doesn't show a real distortion. A guest's move off its site may be false too. Orbitals are Kohn–Sham ones at the supercell's one k-point, which misses the band edges, and count from that functional's own valence-band top with no correction for the cell's charge, so they aren't transition levels. The nearest atoms needn't all be bonded.", "host_band_edges_on_r²SCAN's_structure_with_the_mean_potentials_aligned": {"r²SCAN": {"valence_band_top_eV": 0.0, "conduction_band_bottom_eV": 2.14}, "HSE06": {"valence_band_top_eV": -0.37, "conduction_band_bottom_eV": 2.69}}, "host_static_permittivity_in_r²SCAN_principal_values": [16.8, 52.2, 52.2], "r²SCAN": {"moments_and_shares": "within VASP's atomic spheres", "nearest_atoms_of_the_replaced_atom_Å": {"O": [2.48, 2.49, 2.49, 2.49, 2.8, 2.8, 2.81, 2.81]}, "by_charge": {"+1": {"no_atom_moved_in_this_functional": true, "nearest_atoms_Å": {"O": [2.31, 2.32, 2.32, 2.32, 2.45, 2.49, 2.49, 2.49]}, "guest_off_its_site_Å": 0.2, "largest_move_of_a_host_atom_Å": 0.46, "the_cell's_moment_μB": 0, "highest_filled_orbital": {"eV": -0.61, "percent_on_the_guest": 0}, "lowest_empty_orbital": {"eV": 2.09, "percent_on_the_guest": 0}}, "0": {"nearest_atoms_Å": {"O": [2.3, 2.3, 2.3, 2.31, 2.46, 2.49, 2.49, 2.52]}, "guest_off_its_site_Å": 0.23, "largest_move_of_a_host_atom_Å": 0.46, "percent_of_the_trapped_carrier_on_the_guest": 0}}}, "HSE06": {"moments_and_shares": "Hirshfeld's and Voronoi's, in our DFT code", "nearest_atoms_of_the_replaced_atom_Å": {"O": [2.46, 2.46, 2.46, 2.46, 2.82, 2.82, 2.82, 2.82]}, "by_charge": {"+1": {"nearest_atoms_Å": {"O": [2.32, 2.32, 2.33, 2.33, 2.48, 2.51, 2.51, 2.52]}, "guest_off_its_site_Å": 0.15, "largest_move_of_a_host_atom_Å": 0.43, "the_cell's_moment_μB": 0, "highest_filled_orbital": {"eV": -0.63, "percent_on_the_guest": 0}, "lowest_empty_orbital": {"eV": 3.11, "percent_on_the_guest": 0}}, "0": {"nearest_atoms_Å": {"O": [2.31, 2.31, 2.31, 2.33, 2.48, 2.51, 2.52, 2.52]}, "guest_off_its_site_Å": 0.18, "largest_move_of_a_host_atom_Å": 0.44, "the_cell's_moment_μB": 1, "moment_on_the_guest_μB": 0.01, "highest_filled_orbital": {"eV": 2.03, "percent_on_the_guest": 0}, "lowest_empty_orbital": {"eV": 3.22, "percent_on_the_guest": 0}}}}, "DD-RSH-CAM": {"moments_and_shares": "Hirshfeld's and Voronoi's, in our DFT code", "nearest_atoms_of_the_replaced_atom_Å": {"O": [2.45, 2.45, 2.45, 2.45, 2.83, 2.83, 2.83, 2.83]}, "by_charge": {"+1": {"nearest_atoms_Å": {"O": [2.33, 2.33, 2.34, 2.34, 2.49, 2.52, 2.52, 2.53]}, "guest_off_its_site_Å": 0.13, "largest_move_of_a_host_atom_Å": 0.43, "the_cell's_moment_μB": 0, "highest_filled_orbital": {"eV": -0.62, "percent_on_the_guest": 0}, "lowest_empty_orbital": {"eV": 3.85, "percent_on_the_guest": 0}}, "0": {"nearest_atoms_Å": {"O": [2.31, 2.31, 2.31, 2.33, 2.49, 2.51, 2.52, 2.52]}, "guest_off_its_site_Å": 0.16, "largest_move_of_a_host_atom_Å": 0.45, "the_cell's_moment_μB": 1, "moment_on_the_guest_μB": 0.0, "highest_filled_orbital": {"eV": 1.22, "percent_on_the_guest": 0}, "lowest_empty_orbital": {"eV": 3.94, "percent_on_the_guest": 0}}}}}, "structure": {"host": {"relaxed_in": "r²SCAN", "relaxed_by": "our DFT code", "cell": {"a": 3.842, "c": 4.483}, "sites": [["Pb", "1a", 0, 0, 0], ["Ti", "1b", 0.5, 0.5, 0.4515], ["O", "1b", 0.5, 0.5, 0.8398], ["O", "2c", 0.5, 0, 0.3487]], "starting_structure": "a measured one from the Crystallography Open Database"}, "defect_in_r²SCAN": {"supercell_vectors_Å": [[7.685, -3.842, 4.483], [3.842, 7.685, -4.483], [-3.842, 7.685, 4.483]], "the_16_nearest_atoms_from_the_guest_by_charge_Å": {"+1": [["O", -1.86, 0.01, 1.38], ["O", 1.86, -0.01, 1.38], ["O", 0.0, 1.87, 1.36], ["O", 0.0, -1.86, 1.39], ["O", -1.58, -1.6, -0.96], ["O", 1.63, 1.63, -0.93], ["O", 1.63, -1.63, -0.94], ["O", -1.61, 1.64, -0.96], ["Ti", 1.92, 1.93, 1.84], ["Ti", -1.91, 1.94, 1.87], ["Ti", -1.92, -1.92, 1.89], ["Ti", 1.93, -1.91, 1.89], ["O", 1.9, 0.01, -3.23], ["Ti", -1.85, -1.85, -2.7], ["Ti", 1.88, -1.85, -2.68], ["Ti", 1.88, 1.88, -2.66]], "0": [["O", -0.02, -1.86, 1.34], ["O", 1.88, 0.05, 1.32], ["O", -1.87, 0.0, 1.34], ["O", 0.0, 1.88, 1.34], ["O", -1.57, -1.61, -0.99], ["O", -1.61, 1.62, -0.99], ["O", 1.63, 1.61, -0.97], ["O", 1.65, -1.65, -0.95], ["Ti", 1.94, 1.88, 1.81], ["Ti", -1.9, 1.92, 1.84], ["Ti", -1.89, -1.93, 1.85], ["Ti", 1.93, -1.93, 1.93], ["Ti", -1.83, -1.87, -2.73], ["O", 1.9, -0.02, -3.27], ["Ti", 1.89, 1.85, -2.71], ["Ti", 1.89, -1.88, -2.7]]}}}, "notes": {"on all the methods": ["Charges from +1 to −1 were calculated, in a supercell of 60 atoms whose images lie 9.7 Å apart. There, at one mean-value k-point, away from Γ, VASP relaxed 14 defect structures with PBEsol, and then, with r²SCAN, the best at each charge that the defect held. A relaxation stops, often at its first step in the second functional, once it is predicted to gain under 4 meV more in the first or 8 meV in the second (16 after its first step), and that gain is counted. One that runs out of steps may have up to 50 meV left. The size correction (after Kumagai and Oba) uses a static permittivity of 17 to 52 by axis. Of the structures in PBEsol, 4 began from random distortions, at a charge of +1. Where PBEsol left other forms near the best there, the lowest few were relaxed in r²SCAN too. That stage found no clearly lower state that is counted.", "The 4f electrons of Er are held in the core, so any band edge, level or trapping that they would bring is left out. At a charge of −1 the extra electrons spread widely from each of the search's usual starting structures that settled in PBEsol, whose conduction band lies too low. So four distorted starting structures were relaxed again at a k-point where that band lies 0.40 eV higher. None gave a settled structure with those electrons localised in the gap. A DX centre isn't ruled out.", "Only the nearest neighbours are listed, so longer bonds may be left out.", "Every value leaves out spin–orbit coupling, which in r²SCAN narrows the host's gap by 0.02 eV (1%).", "The host was relaxed with its symmetry kept. On a coarser k-mesh that both codes took, VASP's gap with the supercell's PAW files differs from our DFT code's in HSE06 by −0.065 eV (−2.1%), and in DD-RSH-CAM by −0.062 eV (−1.7%). The conduction-band bottom is set by our DFT code's gap, so depths below it from VASP's cells would change by as much against VASP's own.", "DD-RSH-CAM's share of exact exchange comes from the electronic permittivity in r²SCAN, and wasn't made self-consistent. Fitted to the screening in the random-phase approximation on r²SCAN's bands, its inverse range is 1.40 Å⁻¹.", "The search can still miss a lower structure. In 91 settled defects of a random sample, twelve further random starting structures at each charge that they held lowered the least energy at some Fermi level by over 0.1 eV in 11, in r²SCAN's first supercell. The median of those falls was 0.4 eV (17% of the gap), and the largest 1.9 eV. Counting unstable charges too, 27 of 424 states fell by over 0.1 eV. This record's values include no such further random structures.", "To scale any error here, 0.1 eV is 3.3% of this crystal's gap in HSE06. The tests and other runs of ours that the methods' notes cite mostly used earlier builds of the programs."], "on r²SCAN": ["Aligned by the mean electrostatic potential, HSE06's valence-band top lies 0.37 eV below r²SCAN's, and its conduction-band bottom 0.55 eV above r²SCAN's, whose gap is 2.14 eV with the supercell's settings. Unless it is said below, a deep level stays put while those edges move, so its depth changes by that edge's shift.", "With r²SCAN, VASP also relaxed the states that are stable or nearly so in a larger supercell, of 115 atoms whose images lie 12.2 Å apart, and corrected them likewise. That changed their energies by −0.11 eV at +1 and −0.10 eV at 0 with the electron trapped. The results include those changes, while the structures are the first cell's. Any other charge takes the change of the nearest one that was repeated without a trapped carrier. Counting from the valence-band top, the first cell alone gave (+1/0) at 2.95 eV. A still larger cell might move the formation energy by up to as much again, either way.", "At the level (+1/0) the electron is localised on a single Ti (one with 5 O neighbours), though it is at the point of spreading. Its energy is taken from the orbital that it fills, in the distorted cell with that orbital empty, since r²SCAN would spread it out, and moves with the conduction-band bottom from r²SCAN to HSE06. It isn't known whether the defect can turn negative, since no starting structure put a second electron into the first one's distortion.", "At a charge of +1, it has 8 O at 2.31 to 2.49 Å, where Pb had 8 O at 2.48 to 2.81 Å. At a charge of 0 the defect has the localised electron. 68% of its orbital is on one Ti. The Ti's 5 bonds to O, of 1.76 to 2.00 Å, lengthen by between 0.03 and 0.11 Å.", "These further numbers aren't settled. The distortion that traps the electron costs 0.91 eV, so that its light would peak at 2.05 eV.", "O₂ is taken as no richer than at 1000 K and 1 bar, and all else is at 0 K. With the Fermi level less than 1.64 eV above the valence-band top its energy is below zero, so it would form until it had pushed the Fermi level back.", "In such a compound of Pb and Ti, HSE06's gap may be too wide as well as too narrow, and the levels' depths err with it. The edges' error also passes into the formation energies of charged states, and of those with a shallow or localised carrier.", "The chemical potentials rest on energies at 0 K in r²SCAN, by our DFT code, of the elements, the host and any competing phases, each relaxed within its symmetry and searched for lower magnetic states in small cells. Those phases were picked from lists of known and predicted crystals by earlier calculations and learned potentials' estimates, so one may have been missed. Unmeasured cells that seem to be only the host with a little of the guest weren't counted.", "In our DFT code's runs too the 4f electrons of Er were held in the core, which can put a potential that is counted from the metal some tenths of an eV off."], "on HSE06": ["Our DFT code then relaxed the perfect cell and two of the defect's structures in HSE06, on the same lattice. The perfect cell's atoms moved by up to 0.04 Å, which gained 0.22 eV, and the defect's structures were given the same moves beforehand. The valence-band top and the gap of 3.12 eV are HSE06's by our DFT code for the crystal's own cell, whose atoms were relaxed likewise, but on a k-mesh and with its symmetry kept. That widened the gap by 0.06 eV.", "At each structure's end our DFT code searched for a lower electronic state, with the net spin free. The atoms were held in that search, so it can miss a state that is lower only once they have moved. For the states that count it found none more than 0.03 eV lower.", "With r²SCAN, VASP also relaxed the states that are stable or nearly so in a larger supercell, of 115 atoms whose images lie 12.2 Å apart, and corrected them likewise. That changed their energies by −0.11 eV at +1 and −0.10 eV at 0. HSE06 wasn't run in that cell, and its energies at those charges are given the same changes. Any other charge takes the change of the nearest one that was repeated without a trapped carrier. Where its own electron is spread and not trapped, that state takes the change of the one without it.", "As the Fermi level rises through the gap, the defect's charge goes from +1 to 0. (+1/0) lies 2.85 eV above the valence-band top and 0.26 eV below the conduction-band bottom. No negative state was found to be stable in the gap (but no starting structure put a second electron into the first one's distortion).", "Counting from the valence-band top, the study from r²SCAN's energies, in HSE06's gap of 3.06 eV on r²SCAN's structure, has (+1/0) at 2.96 eV. That study's energy at a charge of 0 isn't plain r²SCAN's, whose self-interaction tends to spread a carrier. The trapped electron's energy is taken from its orbital, as calculated in the same structure without that carrier.", "At a charge of +1, it has 8 O at 2.32 to 2.52 Å, where Pb had 8 O at 2.45 to 2.83 Å. At a charge of 0, with one unpaired electron and 75% of the atoms' spin on one Ti, it has 8 O at 2.31 to 2.52 Å, where Pb had 8 O at 2.45 to 2.83 Å.", "The defect's own relaxation in HSE06 gained 0.02 eV at +1 and 0.10 eV at 0.", "At a charge of 0 the defect can capture a hole from the valence-band top, which frees 2.85 eV. The atoms then move, by 1.6 amu^½ Å in mass-weighted distance, and give 0.85 eV to phonons, so the emission peaks at 2.00 eV. Of that relaxation, 0.26 eV is the correction for the cell's size, mostly for the ions' polarisation beyond it. The motion and its forces are only those within the cell. By the forces that set off that motion, the phonons' mean energy is 79 meV, and so the Huang–Rhys factor is 11. That makes the band 0.61 eV wide at half its height in the cold, and 0.64 eV at 300 K. The two states' parabolas cross 1.2 eV up, which is the classical barrier to capture without light. Any error in HSE06's gap passes into these energies. Stiff modes rule the phonons' mean energy, so the Huang–Rhys factor is a lower bound. This isn't the light of a transition within Er's own d or f shells, which wasn't calculated. This hybrid's light, as it's calculated here, wasn't checked against measurement.", "In such a compound of Pb and Ti, HSE06's gap may be too wide as well as too narrow, and the levels' depths err with it."], "on DD-RSH-CAM": ["Our DFT code then relaxed the perfect cell and two of the defect's structures in DD-RSH-CAM, on the same lattice. The perfect cell's atoms moved by up to 0.05 Å, which gained 0.43 eV, and the defect's structures were given the same moves beforehand. The valence-band top and the gap of 3.86 eV are DD-RSH-CAM's by our DFT code for the crystal's own cell, whose atoms were relaxed likewise, but on a k-mesh and with its symmetry kept. That widened the gap by 0.10 eV. DD-RSH-CAM's share of exact exchange falls from 100% at short range to 17% at long range, which is the inverse of the crystal's electronic permittivity, and is half way between at 0.3 Å. Where a band edge is made of d levels whose shell isn't full, DD-RSH-CAM's gap can be far too wide: by 1 to 3 eV in the monoxides from MnO to NiO (Liu et al., 2020, J. Phys.: Condens. Matter 32, 015502). In our tests it is 0.7 eV too wide in TiO₂, whose shell is empty, and in LiCoO₂, whose cobalt has no moment, it is 6.5 eV where HSE06 gives 4.2.", "At each structure's end our DFT code searched for a lower electronic state, with the net spin free. The atoms were held in that search, so it can miss a state that is lower only once they have moved. For the states that count it found none more than 0.03 eV lower.", "With r²SCAN, VASP also relaxed the states that are stable or nearly so in a larger supercell, of 115 atoms whose images lie 12.2 Å apart, and corrected them likewise. That changed their energies by −0.11 eV at +1 and −0.10 eV at 0. DD-RSH-CAM wasn't run in that cell, and its energies at those charges are given the same changes. Any other charge takes the change of the nearest one that was repeated without a trapped carrier. Where its own electron is spread and not trapped, that state takes the change of the one without it.", "As the Fermi level rises through the gap, the defect's charge goes from +1 to 0. (+1/0) lies 2.91 eV above the valence-band top and 0.95 eV below the conduction-band bottom. No negative state was found to be stable in the gap (but no starting structure put a second electron into the first one's distortion).", "Counting from the valence-band top, the study from r²SCAN's energies, in HSE06's gap of 3.1 eV, has (+1/0) at 2.96 eV. That puts (+1/0) 0.09 eV below HSE06's conduction-band bottom. That study's energy at a charge of 0 isn't plain r²SCAN's, whose self-interaction tends to spread a carrier. The trapped electron's energy is taken from its orbital, as calculated in the same structure without that carrier.", "At a charge of +1, it has 8 O at 2.33 to 2.53 Å, where Pb had 8 O at 2.44 to 2.84 Å. At a charge of 0, with one unpaired electron and 83% of the atoms' spin on one Ti, it has 8 O at 2.31 to 2.52 Å, where Pb had 8 O at 2.44 to 2.84 Å.", "The defect's own relaxation in DD-RSH-CAM gained 0.04 eV at +1 and 0.17 eV at 0.", "At a charge of 0 the defect can capture a hole from the valence-band top, which frees 2.91 eV. The atoms then move, by 1.8 amu^½ Å in mass-weighted distance, and give 1.06 eV to phonons, so the emission peaks at 1.85 eV. Of that relaxation, 0.27 eV is the correction for the cell's size, mostly for the ions' polarisation beyond it. The motion and its forces are only those within the cell. By the forces that set off that motion, the phonons' mean energy is 78 meV, and so the Huang–Rhys factor is 14. That makes the band 0.68 eV wide at half its height in the cold, and 0.71 eV at 300 K. The two states' parabolas cross 0.80 eV up, which is the classical barrier to capture without light. Any error in DD-RSH-CAM's gap passes into these energies. Stiff modes rule the phonons' mean energy, so the Huang–Rhys factor is a lower bound. This isn't the light of a transition within Er's own d or f shells, which wasn't calculated. This hybrid's light, as it's calculated here, wasn't checked against measurement."]}, "run_times": ["HSE06 single point, with a search for lower states, in our DFT code, 2 runs (60 atoms): 391 to 396 s each on 8 vCPUs (AMD EPYC, Intel Xeon).", "HSE06 relaxation, with a search for lower states, in our DFT code, 3 runs (60 atoms): 192 to 1,885 s each on 8 vCPUs (AMD EPYC, Intel Xeon).", "HSE06 band edges of the host in our DFT code (5 atoms): 8 s on 16 vCPUs (AMD EPYC).", "HSE06 relaxation of the host's own cell in our DFT code (5 atoms): 46 s on 8 vCPUs (Intel Xeon).", "HSE06 band edges of the host in our DFT code (5 atoms): 23 s on 8 vCPUs (Intel Xeon).", "DD-RSH-CAM single point, with a search for lower states, in our DFT code, 2 runs (60 atoms): 271 to 433 s each on 8 vCPUs (AMD EPYC, Intel Xeon).", "DD-RSH-CAM relaxation, with a search for lower states, in our DFT code, 3 runs (60 atoms): 430 to 3,368 s each on 8 vCPUs (AMD EPYC, Intel Xeon).", "DD-RSH-CAM band edges of the host in our DFT code (5 atoms): 13 s on 16 vCPUs (AMD EPYC).", "DD-RSH-CAM relaxation of the host's own cell in our DFT code (5 atoms): 74 s on 8 vCPUs (Intel Xeon).", "DD-RSH-CAM band edges of the host in our DFT code (5 atoms): 29 s on 8 vCPUs (AMD EPYC).", "HSE06 single point of a reference in our DFT code, 2 runs (1 to 2 atoms): 18 to 30 s each on 8 vCPUs (AMD EPYC).", "r²SCAN single point, with a search for lower states, in our DFT code, 3 runs (60 atoms): 44 to 84 s each on 8 vCPUs (AMD EPYC, Intel Xeon).", "r²SCAN single point of a reference in our DFT code, 2 runs (1 to 2 atoms): 4 to 5 s each on 8 vCPUs (AMD EPYC)."]}